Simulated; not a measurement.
{"formula": "Nb5Ir4Pt", "space_group": "P4/mmm", "property": "relaxed structure and formation energy", "method": {"name": "r²SCAN", "program": "dft", "known_error": "On alloys and other crystals with few anions or none in our tests, it missed measured formation enthalpies by 0.05 eV per atom and volumes by 1.5% on average. Its competing phases and elements may have used any of our builds. Put on one zero, their energies agreed within 0.13 meV per atom in nine of ten, but about one magnetic run in fifty ended in another state."}, "notes": ["A learned potential took the relaxation's first steps, and DFT finished it. No distortion of lower symmetry was looked for, except any that an order of spins or orbitals brings, so the crystal may be unstable against one.", "The values with spin–orbit coupling rest on a further run, with no atom moved. All the others leave it out.", "The hull is built from a list of measured and predicted phases of these elements, in the same method. Most of those were relaxed by a learned potential and then loosely by DFT, which in a few left the potential's cell as it was.", "In our tests the cohesive energies of 22 transition metals missed by 0.4 eV per atom on average, and a compound carries its elements' errors in proportion.", "The states at the Fermi level are averaged over about 0.1 eV.", "A label such as Nb1 counts that element's sites, in the structure's order.", "The formation energy is relative to bcc Nb, fcc Ir and fcc Pt.", "Our list of phases has no other structure of this formula, so none was compared."], "values": {"formation_energy_eV_per_atom": -0.616, "energy_above_hull_meV_per_atom": 0, "cohesive_energy_eV_per_atom": 7.25, "band_gap_eV": 0.0, "states_at_fermi_level_per_eV_per_atom": 0.74, "unenhanced_sommerfeld_coefficient_mJ_per_K2_per_mol_of_atoms": 1.75, "density_g_per_cm3": 14.91, "volume_Å3_per_atom": 15.91, "magnetic_order": "none", "formation_energy_with_spin_orbit_eV_per_atom": -0.61, "band_gap_with_spin_orbit_eV": 0.0, "states_at_fermi_level_with_spin_orbit_per_eV_per_atom": 0.77, "dimensions_of_bonding": 3, "is_polar": false, "nearest_neighbours_Å": {"Nb–Ir": 2.78, "Pt–Pt": 2.85}, "neighbours": {"Nb1": "8 Ir at 2.79 Å and 4 Nb at 2.85 Å [cuboctahedron]", "Nb2": "8 Ir at 2.81 Å and 4 Nb at 2.85 Å [cuboctahedron]", "Nb3": "4 Ir at 2.78 Å, 4 Nb at 2.85 Å and 4 Pt at 2.87 Å [cuboctahedron]", "Ir1": "8 Nb (4 at 2.79 and 4 at 2.81 Å) and 4 Ir at 2.85 Å [cuboctahedron]", "Ir2": "8 Nb (4 at 2.78 and 4 at 2.81 Å) and 4 Ir at 2.85 Å [cuboctahedron]", "Pt": "4 Pt at 2.85 Å and 8 Nb at 2.87 Å [cuboctahedron]"}, "shortest_distances_of_other_pairs_Å": {"Ir–Pt": 3.96}, "lowest_mixture_of_other_formulas": [{"formula": "NbIr", "space_group": "Cmcm", "share_of_atoms": 0.8, "formation_energy_eV_per_atom": -0.59}, {"formula": "NbPt", "space_group": "P4/mmm", "share_of_atoms": 0.2, "formation_energy_eV_per_atom": -0.71, "structure_is_by_analogy": true}], "energy_above_that_mixture_meV_per_atom": -2}, "structure": {"cell": {"a": 2.85, "c": 19.598}, "sites": [["Nb", "1a", 0, 0, 0], ["Nb", "2g", 0, 0, 0.1982], ["Nb", "2g", 0, 0, 0.3954], ["Ir", "2h", 0.5, 0.5, 0.0986], ["Ir", "2h", 0.5, 0.5, 0.2978], ["Pt", "1d", 0.5, 0.5, 0.5]], "relaxed_in": "r²SCAN", "before_relaxation": {"source": "a calculated one from the Alexandria database", "space_group": "P4/mmm", "cell": {"a": 2.868, "c": 19.726}, "sites": [["Nb", "1a", 0, 0, 0], ["Nb", "2g", 0, 0, 0.1983], ["Nb", "2g", 0, 0, 0.3954], ["Ir", "2h", 0.5, 0.5, 0.0985], ["Ir", "2h", 0.5, 0.5, 0.2983], ["Pt", "1d", 0.5, 0.5, 0.5]]}}, "notes_on_the_results": {"notes": ["No lower state came from starting with parallel or opposed spins. The first, coarse run had moments, which died in the relaxation."]}, "run_times": {"relaxation_and_ground_state": ["The learned potential PET-MAD, first guess at the structure, which DFT may not use (10 atoms): 11 s on 4 vCPUs (AMD EPYC).", "r²SCAN single point, 12 runs: from 11 s (10 atoms, 196 k-points, light settings) to 35 s (20 atoms, 98 k-points, spin-polarised, light settings) on 4 vCPUs (AMD EPYC), summing to 4.0 min.", "r²SCAN single point (20 atoms, 121 k-points, spin-polarised, light settings): 11 s on 16 vCPUs (AMD EPYC).", "r²SCAN relaxation, 3 runs (10 atoms): from 11 s (576 k-points, 4 steps) to 18 s (242 k-points, spin-polarised, 5 steps) on 16 vCPUs (AMD EPYC), summing to 41 s.", "r²SCAN single point with band energies (10 atoms, 288 k-points, bands at 155 k-points): 10 s on 16 vCPUs (AMD EPYC).", "r²SCAN single point with density of states (10 atoms, 100 k-points, 800-point k-mesh for the density of states): 23 s on 4 vCPUs (AMD EPYC).", "r²SCAN+SOC single point with density of states (10 atoms, 100 k-points, 800-point k-mesh for the density of states): 18 s on 16 vCPUs (AMD EPYC).", "Together these used 39 vCPU-minutes."]}}